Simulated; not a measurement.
{"formula": "PrCo(CN)6", "space_group": "P6_3/mmc", "property": "relaxed structure and formation energy", "method": {"name": "r²SCAN", "program": "our DFT code", "known_error": "On compounds of trivalent lanthanides with 4f in the core in our tests, it missed measured volumes by 1.5% and five formation enthalpies by 0.1 eV per atom on average. Its competing phases and elements may have used any of our builds. Put on one zero, their energies agreed within 0.13 meV per atom in nine of ten, but about one magnetic run in fifty ended in another state."}, "notes": ["A learned potential took the relaxation's first steps, and DFT finished it. No distortion of lower symmetry was looked for, except any that an order of spins or orbitals brings, so the crystal may be unstable against one.", "The hull is built from a list of measured and predicted phases of these elements, in the same method. Most of those were relaxed by a learned potential and then loosely by DFT, which in a few left the potential's cell as it was.", "Our list of phases has no other structure of this formula, so none was compared.", "Pr is calculated as trivalent, with its 4f electrons held in the core, so their moment and levels are left out. Its PAW file is pslibrary's, regenerated with an added f projector that was set by agreement with VASP.", "Holding 4f in the core leaves false steps in formation energy from one lanthanide to the next. The energy above the hull mostly cancels these steps. A frozen 4f shell overstates the lanthanides' contraction. In our r²SCAN tests against measured cells, insulators' volumes were typically 2% too large with Pr or Nd and 1 to 2% too small with Dy to Tm, against 0.5% too large with Y, La or Lu.", "The gap in r²SCAN is usually too narrow, but the 4f levels that are left out, above all Pr's and Tb's, can really lie inside a wide gap, and make the real one narrower still.", "r²SCAN puts the magnetic metals Cr, Fe and Co too low in energy beside many of their compounds, so this crystal's energy above the hull may be too high."], "structure": {"cell": {"a": 7.628, "c": 13.257}, "sites": [["Pr", "2c", "1/3", "2/3", 0.25], ["Co", "2a", 0, 0, 0], ["C", "12k", 0.1151, 0.2302, 0.0816], ["N", "12k", 0.1861, 0.3722, 0.1329]], "relaxed_in": "r²SCAN", "before_relaxation": {"source": "a calculated one from the Materials Project", "space_group": "P6_3/mmc", "cell": {"a": 7.668, "c": 13.23}, "sites": [["Pr", "2c", "1/3", "2/3", 0.25], ["Co", "2a", 0, 0, 0], ["C", "12k", 0.1146, 0.2292, 0.0814], ["N", "12k", 0.1861, 0.3722, 0.133]]}}, "values": {"formation_energy_eV_per_atom": -0.101, "energy_above_hull_meV_per_atom": 245, "band_gap_eV": 4.65, "gap_is_direct": false, "least_direct_gap_eV": 4.76, "density_g_per_cm3": 1.77, "volume_Å3_per_atom": 23.86, "magnetic_order_without_4f_moments": "none", "dimensions_of_bonding": 3, "is_polar": false, "nearest_neighbours_Å": {"C–N": 1.16, "Co–C": 1.87, "Pr–N": 2.49}, "neighbours": {"Pr": "6 N at 2.49 Å [PrN₆ trigonal prism]", "Co": "6 C at 1.87 Å [CoC₆ octahedron]", "C": "1 N at 1.16 Å and 1 Co at 1.87 Å (N–C–Co 179°)", "N": "1 C at 1.16 Å and 1 Pr at 2.49 Å"}, "lowest_mixture_of_other_formulas": [{"formula": "Pr2(CN2)3", "space_group": "C2/m", "share_of_atoms": 0.393, "formation_energy_eV_per_atom": -0.87, "structure_is_by_analogy": true}, {"formula": "C", "share_of_atoms": 0.321}, {"formula": "N2", "space_group": "Pa-3", "share_of_atoms": 0.214, "formation_energy_eV_per_atom": -0.016, "structure_is_from": "the Materials Project"}, {"formula": "Co", "share_of_atoms": 0.071}], "energy_above_that_mixture_meV_per_atom": 245}, "notes_on_the_results": {"notes": ["The formation energy is relative to double hcp Pr, ferromagnetic fcc Co (lower in r²SCAN than its usual form), graphite and N₂ molecules.", "The relaxed crystal is itself among the listed phases, one from the Materials Project, and the Materials Project or the COD lists a sample in its space group.", "No moments survive from a start with parallel spins.", "The band gap is indirect, from M to Γ. The least direct gap lies at Γ."]}, "run_times": {"relaxation_and_ground_state": ["The learned potential PET-OMat, first guess at the structure, which DFT may not use (28 atoms): 10 s on 4 vCPUs (AMD EPYC).", "Our DFT code, r²SCAN single point, 3 runs (28 atoms): from 22 s (75 k-points) to 25 s (18 k-points, spin-polarised) on 4 vCPUs (AMD EPYC), summing to 72 s.", "Our DFT code, r²SCAN relaxation (28 atoms, 18 k-points, 5 steps): 10 s on 16 vCPUs (AMD EPYC).", "Our DFT code, r²SCAN single point with band energies, 2 runs (28 atoms, 18 k-points): 8 s (bands at 12 k-points) and 14 s (bands at 22 k-points) on 16 vCPUs (AMD EPYC).", "Together these used 14 vCPU-minutes."]}}